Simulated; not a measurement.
{"formula": "MgZr2Rh2", "space_group": "Immm", "property": "orbital make-up of the electronic states", "method": {"name": "r²SCAN, with Löwdin's projections of the states", "program": "our DFT code", "known_error": "In our tests on 61 crystals, our DFT code and VASP agreed within 0.05 eV on a centre and 1 point on a share nine times in ten, but another choice of orbitals often changes a share by 10 to 60% of itself, and typically moves a centre by 0.1 eV, or by 0.3 for an early metal's d and 0.7 for a metal's p."}, "notes": ["Our DFT code projects the states on free atoms' orbitals, made orthogonal by Löwdin's method, and our own script averages over energy, so counts and shares are approximate.", "A shell's centre is the mean energy of the middle 80% of its filled states, over all its element's atoms, and its marks are the means around their 10% and 90% points. Its count includes its share of the bonds, so a formally empty shell has one too.", "Energies are from the Fermi level, and states are counted down to −12 eV, or −17 for Zr 4d. A shell may have gaps between its marks, so its centre is a mean and needn't be a level. Weight in a distant band can pull a mark far out, and the centre too.", "Densities of states are of both spins, and are converged to about 5%, except beside narrow peaks and in dips. Those at the Fermi level are averaged over about 0.1 eV, so beside a steep edge they take in its tail.", "The rest of the states lies in shells that aren't named, such as most elements' outer s, or in no orbital, as between the atoms. Most metals' empty p shells aren't projected on, so their neighbours' counts and shares take in part of that weight."], "structure": {"cell": {"a": 4.367, "b": 5.658, "c": 7.433}, "sites": [["Mg", "2a", 0, 0, 0], ["Zr", "4j", 0.5, 0, 0.2989], ["Rh", "4h", 0, 0.2337, 0.5]], "relaxed_in": "r²SCAN", "starting_structure": "a calculated one from the Alexandria database"}, "values": {"filled_shells": {"Zr 4d": {"electrons_per_atom": 3.1, "centre_eV": -2.33, "lower_mark_eV": -4.2, "upper_mark_eV": -0.3}, "Rh 4d": {"electrons_per_atom": 8.4, "centre_eV": -2.92, "lower_mark_eV": -4.1, "upper_mark_eV": -1.5}}, "states_at_the_fermi_level_per_eV_per_atom": 0.7, "mean_states_per_eV_per_atom_in_ranges_from_the_fermi_level": {"−1.5 to 0 eV": 0.63, "−0.3 to 0 eV": 0.67, "0 to 0.3 eV": 0.73, "0 to 1.5 eV": 0.77}, "shares_at_the_fermi_level_percent": {"Zr 4d": 62, "Rh 4d": 17, "the rest": 21}, "states_at_the_fermi_level_per_eV_per_atom_of_its_element": {"Zr 4d": 1.09, "Rh 4d": 0.29}}, "ground_state": {"method": "r²SCAN", "program": "our DFT code", "energy_above_hull_meV_per_atom": 52, "magnetic_order": "none"}, "notes_on_the_results": {"notes": ["Within 1.5 eV of the Fermi level the density of states, per eV and atom and averaged over about 0.1 eV, is highest (1.32) at +0.90 eV. Within 1.5 eV of the Fermi level it is lowest (0.44) at +0.50 eV."]}, "run_times": {"this_property": ["Our DFT code, r²SCAN single point with density of states (5 atoms, 10×10×10 k-mesh, 19×19×19 k-mesh for the density of states): 11 s on 16 vCPUs (AMD EPYC)."]}}